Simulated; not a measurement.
{"step": "Ti(CH3)2Cp2* → Ti(cyclo[CCHCHCHCH])(CH3)2(Cp)* + H*", "covered_by": "(Cp)*, 5 in the cell, or 2.8 a nm²", "abbreviations": {"Cp": "cyclopentadienyl, C5H5"}, "face": "C54-TiSi₂(111)", "about": "Part of a network of reactions for the thermal atomic layer deposition of TiSi2 on itself. The slab was cut from the crystal at rev-vdW-DF2's lattice (a = 4.805, b = 8.267, c = 8.541 Å), and is 6.9 Å thick, with its lowest 42% of atoms held and Si outermost. In rev-vdW-DF2 it had the lowest surface energy of 26 endings of 9 low-index faces that aren't polar, each in its smallest cell, at chemical potentials midway between those of the film's equilibria with its two neighbouring solids. In rev-vdW-DF2's tests of this slab with Cl, CO and an adatom, a finer k-mesh than the energies' moved an energy of adsorption by up to 0.01 eV (1.1%), a wider cell (where the site was the same) by 0.006 eV (0.5%), and more held layers by 0.04 eV (3.5%), where the percentages are of those energies' mean size. The film is taken to be this form of the crystal, though it may grow in another, or be amorphous.", "method": "Plane-wave PAW DFT in our DFT code. rev-vdW-DF2 made the structures and vibrations, from starts that learned potentials proposed, and r²SCAN+rVV10, optB88-vdW and RPBE are single points on those structures. optB88-vdW is close kin to rev-vdW-DF2, so their agreement shows little. RPBE has no dispersion, so it binds large fragments too weakly, to the slab and to each other. A star marks what is adsorbed. Energies are electronic, with no zero-point energy unless they say so. PET-MAD ran with D3 dispersion. The slab is Ti32Si64, with its lowest 40 atoms held, in a cell of 1.82 nm² by 27.5 Å, with a dipole correction. Its k-mesh is 2×2 shifted for structures and 2×2 shifted for energies, which are extrapolated from a Gaussian smearing of 0.2 eV. Each energy had a search for lower electronic states. rev-vdW-DF2's also tested for a magnet, and the other methods have spin only where it found one. In a bond or a structure the slab's atoms are marked (s) and the layer's (l), and z is from the slab's highest atom under the layer alone. Atoms count as bonded within 1.22 times the sum of their covalent radii plus 0.1 Å, and hollows of different stacking aren't told apart. Wavenumbers are with the slab held still, so by the reduced mass the stretch of a bond to one of its atoms is too low, by up to about half where that atom is much the lighter. The layer is held still too, so the stretch of a heavy atom's bond to one of its light atoms can be several times too low. The layer's copies are spectators, and whatever the equation names is added to them. Every structure has that same count, which stay whole on the slab but are arranged anew, and its energy is taken against the layer alone, as its own search arranged it, which needn't be the lowest way. What is added can squeeze the spectators into the rest of a small cell, which can cost more than on a wide face at this coverage. Only a metal atom that is added, bare or in a complex, may bond to spectators, and not if one of its ligands is their like. Any other bond to one counts as another species, and so as another step. Whether such a layer would form, or last at a process's temperature, isn't tested here. Each reactant and product is at its lowest found, in a cell of its own with the whole layer. But Ti(CH3)2Cp2* was sought by landing the free molecule, so a lower form may lie behind a barrier. A path may pass through such a form, and the values still count from the given one.", "the_layer_alone_in_rev-vdW-DF2": {"copies_by_their_bonds": {"C to 1 Si": 5}}, "search": "The learned potential PET-MAD began 18 scans and 40 guesses with the bonds half made, tried tops in 112 further arrangements of the spectators, and refined the lowest. A further search put DFT's top on the clean face among the spectators. DFT tried only the lowest few paths, and a lower one may exist. Moves between sites, of the spectators too, are taken to be faster than the step.", "known_errors": ["Against 15 barriers of small molecules on Ru, Rh, Ir and NiAl, derived from measurements (three are those of functionals that match molecular beams, one of them RPBE), the mean absolute error was 0.41 eV (46% of the mean size) in rev-vdW-DF2, 0.50 (55%) in r²SCAN+rVV10, 0.35 (39%) in optB88-vdW and 0.16 (18%) in RPBE. On average rev-vdW-DF2 put the 7 from the gas 0.56 eV (77%) too low, the 5 splittings on the surface 0.29 eV (31%) too low and the 3 recombinations 0.28 eV (22%) too high. In rev-vdW-DF2, 29 differences between them of over 0.2 eV (0.87 on average) were 58% off, and 86% had the right sign. So rev-vdW-DF2 missed our pass mark (0.2 eV and 25%, with differences under 50% off and 85% right in sign). RPBE met it. Trends between faces are barely tested. No measured case had a halogen, a precursor or a large ligand, or was on Mo or a silicide.", "In all 26 whole reactions that were checked against tabulated enthalpies (of metal halides, carbonyls and RuO₄), all four methods put the way from the gaseous precursor to the film too far uphill, by a mean 1.6 to 1.9 eV a molecule (47% to 57% of the mean size). Their spread doesn't show this error, and how it's shared among the steps is unknown.", "That check is of clean faces. Among spectators only two values were checked, water's binding among O on Ru and CO's barrier to burning among O on Rh (with 0.44 of a layer, against the measured 0.5), and the mean absolute error was 0.18 eV (20% of the mean size) in rev-vdW-DF2, 0.33 (37%) in r²SCAN+rVV10, 0.18 (21%) in optB88-vdW and 0.27 (30%) in RPBE. These are too few for a pass.", "A lower arrangement may exist. A fragment that is no step's reactant has seldom had such a start.", "Of 161 random states and tops on covered faces, a search twice as long from another seed found one lower by over 0.1 eV for 29 (18%), by 1.12 eV at most, and only a higher one for 25. It found one for 1 of the 2 that had none.", "In 14 random cases with no spin in the narrower cells, VASP's r²SCAN+rVV10 gave the saddles' heights over their two ends within 0.008 eV of this program's on average (1.0% of their mean size), and 0.04 eV at worst."], "outcome": "The top is a saddle that was converged on DFT's forces, with a negative curvature along its mode. DFT relaxations from its two sides gave the structures before and after it. Those could stop at 0.05 eV/Å, so either may be a shelf and no true minimum.", "top_above_the_reactants_eV": {"covered": {"rev-vdW-DF2": 1.51, "r²SCAN+rVV10": 1.67, "optB88-vdW": 1.61, "RPBE": 2.69, "range": "1.18 eV, 63% of their mean size (0.16 eV without RPBE)"}, "clean": {"rev-vdW-DF2": 0.97, "r²SCAN+rVV10": 1.1, "optB88-vdW": 1.14, "RPBE": 1.58}}, "top_above_the_free_molecule_eV": {"covered": {"rev-vdW-DF2": 0.76, "r²SCAN+rVV10": 0.82, "optB88-vdW": 0.66, "RPBE": 3.53, "range": "2.87 eV, 199% of their mean size (0.16 eV without RPBE)", "signs": "agree"}, "clean": {"rev-vdW-DF2": 0.3, "r²SCAN+rVV10": 0.39, "optB88-vdW": 0.33, "RPBE": 1.95}}, "rise_of_the_top_from_the_clean_face_eV": {"rev-vdW-DF2": 0.46, "r²SCAN+rVV10": 0.43, "optB88-vdW": 0.32, "RPBE": 1.58, "range": "1.26 eV, 181% of their mean size (0.14 eV without RPBE)", "signs": "agree"}, "rates": {"about": "By transition-state theory, at kT/h over the highest in free energy of the top and the two sides, with no tunnelling, diffusion or count of equivalent paths. Where two fragments meet, a constant is per site, and is to be multiplied by both coverages. The adsorbate's atoms vibrate harmonically on a rigid slab, with imaginary modes and those under 50 cm⁻¹ raised to that, which understates the entropy of what is loosely bound. They leave out the layer's own vibrations and the entropy of its arrangements. The products apart have no energy here, so no rise to them is counted.", "°C": [200, 300, 400], "forward": {"rev-vdW-DF2_zero_point_change_to_the_top_eV": -0.12, "rev-vdW-DF2_prefactor_over_the_top_at_300_°C_per_s": "4.8e+10", "log10_rate_constant_per_s": {"rev-vdW-DF2": [-4.1, -1.5, 0.3], "r²SCAN+rVV10": [-5.8, -2.9, -0.9], "optB88-vdW": [-5.2, -2.4, -0.5], "RPBE": [-16.6, -11.9, -8.6], "range": [12.5, 10.4, 8.9], "range_without_RPBE": [1.7, 1.4, 1.2]}}, "from_the_gas": {"about": "Of an ideal gas that is trapped at every collision, and then either leaves or takes this step, on 15 sites a nm². It assumes a free way to where the path begins, which may be a ready hole in the layer, so the real chance may be orders of magnitude lower.", "collisions_per_site_and_s_at_10_Pa": [5600.0, 5100.0, 4700.0], "log10_chance_per_collision_if_the_way_in_is_free": {"rev-vdW-DF2": [-14.0, -12.6, -11.6], "r²SCAN+rVV10": [-14.6, -13.2, -12.1], "optB88-vdW": [-12.9, -11.7, -10.9], "RPBE": [-43.5, -37.0, -32.4], "range": [30.6, 25.3, 21.5], "range_without_RPBE": [1.7, 1.5, 1.2]}}}, "in_rev-vdW-DF2": {"apart": {"Ti(CH3)2Cp2*": "it lies clear of the slab"}, "along_the_path": {"before": {"eV_against_the_top_on_the_structures_mesh": -1.53, "parting_C12–H13_Å": 1.09, "bonded": "C to 1 Si"}, "top": {"eV_against_the_top_on_the_structures_mesh": 0.0, "parting_C12–H13_Å": 1.41, "bonded": "Ti to 1 Si; C to 1 Si; C to 1 Si and 1 Ti; H to 1 Ti"}, "after": {"eV_against_the_top_on_the_structures_mesh": -0.9, "parting_C12–H13_Å": 2.56, "bonded": "Ti to 1 Si; C to 1 Si; C to 1 Si and 1 Ti; H to 1 Si and 1 Ti"}}, "at_the_top": {"bonds_to_the_slab_Å": {"Ti1–Si(s)": [2.94], "C2–Si(s)": [2.01], "C12–Si(s)": [2.15], "C12–Ti(s)": [2.41], "H13–Ti(s)": [1.77]}, "own_bonds_Å": {"Ti1–C2": 2.37, "Ti1–H5": 1.93, "Ti1–C6": 2.26, "Ti1–C10": 2.31, "Ti1–C12": 2.47, "C10–C12": 1.46, "Ti1–C14": 2.33, "C12–C14": 1.45, "Ti1–C16": 2.35, "C14–C16": 1.42, "Ti1–C18": 2.35, "C10–C18": 1.42, "C16–C18": 1.41, "Ti1–C20": 2.39, "Ti1–C22": 2.36, "C20–C22": 1.42, "Ti1–C24": 2.37, "C22–C24": 1.42, "Ti1–C26": 2.38, "C24–C26": 1.41, "Ti1–C28": 2.4, "C20–C28": 1.41, "C26–C28": 1.42}, "bader_charge_e": -1.02, "bader_charges_e": {"Ti1": 1.59, "C2": -0.72, "C6": -0.34, "C10": -0.16, "C12": -0.58, "C14": -0.17, "C16": -0.14, "C18": -0.1, "C20": -0.14, "C22": -0.16, "C24": -0.15, "C26": -0.12, "C28": -0.11}, "work_function_eV": {"the_layer_alone": 4.34, "with_it": 3.86}, "wavenumbers_cm-1": "670i 53 67 77 89 109 122 160 181 206 223 231 263 268 280 291 304 311 351 363 376 421 428 467 540 589 590 598 610 652 700 721 775 794 802 807 809 822 824 828 830 833 839 892 900 912 991 1010 1021 1024 1055 1061 1068 1093 1131 1142 1171 1254 1261 1277 1313 1339 1365 1368 1382 1402 1417 1420 1426 1434 1491 1594 2541 2916 2965 2994 2996 3025 3075 3096 3117 3129 3133 3137 3155 3156 3202", "to_the_nearest_spectators_Å": ["H15–H(l) 1.81", "H11–H(l) 2.12", "H3–H(l) 2.42"], "structure_Å": "Ti1 0.00 0.00 3.06; C2 -0.36 -1.87 1.65; H3 -1.39 -2.24 1.56; H4 0.31 -2.64 1.24; H5 -0.08 -1.90 2.75; C6 0.52 -1.40 4.75; H7 1.37 -2.06 4.51; H8 0.80 -0.81 5.64; H9 -0.33 -2.04 5.03; C10 2.13 -0.52 2.33; H11 2.48 -1.55 2.24; C12 1.62 0.29 1.22; H13 2.83 0.38 0.48; C14 1.28 1.54 1.86; H15 0.82 2.35 1.31; C16 1.75 1.57 3.20; H17 1.70 2.42 3.88; C18 2.29 0.29 3.48; H19 2.73 -0.02 4.42; C20 -1.25 1.81 4.00; H21 -0.77 2.74 4.29; C22 -1.78 1.51 2.71; H23 -1.81 2.16 1.84; C24 -2.34 0.21 2.76; H25 -2.81 -0.31 1.92; C26 -2.14 -0.31 4.06; H27 -2.43 -1.30 4.41; C28 -1.47 0.68 4.83; H29 -1.16 0.58 5.86; Si(s) -0.06 -0.54 0.17; Ti(s) 2.11 0.38 -1.14; H(l) -0.40 3.51 1.99; H(l) 2.31 -3.57 1.65; H(l) -2.93 -4.11 1.66"}}, "notes": ["In RPBE the reactant lies above the free molecule at this structure, so barriers and rates from that state mean little there."], "notes_on_the_results": {"doubts": ["The top, with the layer, moves an atom of the slab by about 1.52 Å, so it doesn't simply lie on the face as that was cut."]}, "run_times": ["a search for a fragment's layers with the learned potential PET-MAD (216 atoms): 9,488 s on 16 vCPUs (AMD EPYC).", "anneals by molecular dynamics, and relaxations with a learned potential, and not DFT (146 atoms): 116 s on one shared H100.", "relaxations with a learned potential, and not DFT (146 atoms): 2 s on one shared H100.", "rev-vdW-DF2 relaxation of a slab in our DFT code, 5 runs (146 atoms): 328 to 976 s each on 16 vCPUs (AMD EPYC, Intel Xeon).", "rev-vdW-DF2 single point on a slab in our DFT code, with a search for lower electronic states, 4 runs (146 to 175 atoms): 39 to 496 s each on 16 vCPUs (AMD EPYC, Intel Xeon).", "a search for a fragment's poses with the learned potential PET-MAD (125 atoms): 930 s on 16 vCPUs (AMD EPYC).", "a search for a step's saddles with the learned potential PET-MAD, 3 runs (125 to 175 atoms): 1,558 to 4,985 s each on 16 vCPUs (AMD EPYC, Intel Xeon).", "a search for a fragment's poses among spectators with the learned potential PET-MAD (175 atoms): 1,884 s on 16 vCPUs (Intel Xeon).", "rev-vdW-DF2 search for a saddle and its ends in our DFT code, with the learned potential PET-MAD choosing the steps, 3 runs (175 atoms): 3,106 to 11,571 s each on 16 vCPUs (AMD EPYC, Intel Xeon).", "r²SCAN+rVV10 single point on a slab in our DFT code, with a search for lower electronic states, 2 runs (146 to 175 atoms): 128 to 494 s each on 16 vCPUs (AMD EPYC, Intel Xeon).", "optB88-vdW single point on a slab in our DFT code, with a search for lower electronic states, 2 runs (146 to 175 atoms): 73 to 141 s each on 16 vCPUs (Intel Xeon).", "RPBE single point on a slab in our DFT code, with a search for lower electronic states, 2 runs (146 to 175 atoms): 31 to 54 s each on 16 vCPUs (AMD EPYC, Intel Xeon).", "rev-vdW-DF2 force constants of an adsorbate by finite differences in our DFT code, 5 runs (175 atoms): 1,444 to 2,363 s each on 16 vCPUs (AMD EPYC, Intel Xeon)."]}